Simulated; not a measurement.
{"conductor": "NbSi2 (C40)", "space_group": "P6_222 (180)", "shape": "a free-standing wire along [2-1-10]", "atoms_in_the_bare_cut's_repeat": "Nb10Si20", "nominal_diameter_nm_at_r²SCAN's_lattice": 1.08, "series": ["The wires of NbSi2 (C40) along [2-1-10]", "Conductors' bare wires of about 1.25 nm in diameter"], "about": "The ballistic conductance counts the channels that are open along the current, with the atoms at rest. It's the most that this perfect periodic structure could pass, with ideal contacts, and isn't a resistivity: a real line conducts far less once it's longer than a mean free path, and roughness can scatter its surface's states most.", "method": "Plane-wave PAW DFT in VASP, in r²SCAN, PBEsol, RPBE and PBEsol+SOC, at 450 eV, with the datasets Si and Nb_pv, about 11 Å of vacuum and no dipole correction. The structure is r²SCAN's, and in PBEsol and RPBE it's scaled evenly to that method's own bulk volume, without being relaxed again. PBEsol+SOC adds spin–orbit coupling to PBEsol's converged potential, without further self-consistency. The self-consistent run, which gives the work function, has a Gaussian smearing of 0.06 eV, and k-points that span 60 Å or more. In its fixed potential we took the bands and their slopes at 42 k-points in r²SCAN, on a mesh that is 3 times as fine near the Fermi level. Our own script then continued each level linearly across its cell of that mesh, found the chemical potential at 300 K, and averaged the number of open channels over the electrons' energies. The bulk's values are calculated likewise, along the same direction. The nominal diameter and cross-section are those of a cylinder that holds the conductor's atoms at the bulk's mean volume for an atom. The excess energy is at 0 K, over as much of the bulk crystal as its atoms make. 1 fΩ m² is 10⁻¹⁵ Ω m², and one quantum is 77.5 µS.", "structure_found_by": "Of the round cuts of about this diameter through the crystal, we took the one that breaks the fewest bonds for its girth and keeps near the formula, by a count of bonds and not by DFT. It keeps r²SCAN's bulk lattice along its axis, in the shortest repeat. PBEsol relaxed all its atoms, both as cut and from a shaken start with no symmetry. The shaken one ended no lower, to within 9 meV, so r²SCAN then relaxed the other. Longer repeats and other packings weren't searched, so it needn't be the lowest form, and a real wire might reconstruct or break up. r²SCAN's relaxation has 0.1 eV of smearing, and k-points that span 80 Å or more. With those it also tried a start with parallel moments and one with mixed signs. The cell is 0.012 eV lower with moments, so it was relaxed again with them, and the other methods start from those. Each method's final run also started from larger moments, whose state is taken, with no further relaxation, if it's over 3 meV lower. r²SCAN was also searched again with its final run's settings, from parallel and mixed moments, and the lowest settled state is taken if it's over 3 meV lower, in that method alone and with no further relaxation. Another magnetic order may be lower still.", "tests": "Our sums gave free electrons' exact conductance within 1% in one, two and three dimensions, but they can miscount at a node or a small gap, usually upwards, unless the mesh there is very fine. Several metals' bulk conductances are within about 1% of those that a second code, our DFT code, gave by another method, and CoSi's and CuAl2's within 3%. A finer mesh moved most tested bulks' by at most about 1%. In six wires, of Cu, Ru, Mo, NiAl, CoSi and NbAs, a cutoff of 600 eV, 5 Å more vacuum or denser k-points in the self-consistent run moved r²SCAN's conductance by at most 1.3%, its excess energy by 0.2% and its work function by 0.09 eV (2%). Two other settings matter more. ", "lab_check": "The conductance hasn't been checked against measurements. The work functions missed our check, on 24 clean faces of ten elements, in films of 1.5 nm or more, against Derry, Kern and Worth's recommended values (as arXiv:1902.07811 quotes them). On average r²SCAN's were 0.28 eV (5.9%) off, PBEsol's 0.20 eV (4.2%) and RPBE's 0.41 eV (8.7%), mostly too low, where our mark was 5%. Their changes between faces were 38 to 43% off, against a mark of 35%, though about 89% had the right sign.", "doubts": ["Some of these results are doubtful; see the notes after them."], "results": {"r²SCAN": {"ballistic_conductance_along": {"[2-1-10]": {"in_quanta_of_2e2_over_h": 2.0, "per_area_of_the_cross_section_per_fOhm_m2": 0.17, "the_bulk's_per_fOhm_m2": 0.358, "over_the_bulk's": 0.474, "quanta_with_the_chemical_potential_shifted_by_eV": {"-0.2": 3.04, "-0.1": 2.29, "+0.1": 3.55, "+0.2": 2.94}, "percent_in_the_up_spin": 42, "conductivity_over_the_bulk's_if_all_states_had_one_lifetime": 0.196}}, "density_of_states_at_the_chemical_potential_per_eV_and_atom_of_the_conductor": 0.43, "the_bulk's_density_of_states": 0.327, "work_function_eV": 4.36, "excess_energy_eV_per_atom": 0.774, "excess_energy_per_nominal_surface_J_m2": 2.28, "moments_in_the_atoms'_spheres_muB": {"least": 0.0, "most": 0.21, "sum": 0.46}}, "PBEsol": {"lengths_scaled_by": 0.9958, "ballistic_conductance_along": {"[2-1-10]": {"in_quanta_of_2e2_over_h": 2.01, "per_area_of_the_cross_section_per_fOhm_m2": 0.171, "the_bulk's_per_fOhm_m2": 0.36, "over_the_bulk's": 0.476, "quanta_with_the_chemical_potential_shifted_by_eV": {"-0.2": 2.79, "-0.1": 3.08, "+0.1": 3.32, "+0.2": 3.23}, "conductivity_over_the_bulk's_if_all_states_had_one_lifetime": 0.21}}, "density_of_states_at_the_chemical_potential_per_eV_and_atom_of_the_conductor": 0.49, "the_bulk's_density_of_states": 0.353, "work_function_eV": 4.33, "excess_energy_eV_per_atom": 0.839, "excess_energy_per_nominal_surface_J_m2": 2.5, "moments_in_the_atoms'_spheres_muB": "none"}, "RPBE": {"lengths_scaled_by": 1.0076, "ballistic_conductance_along": {"[2-1-10]": {"in_quanta_of_2e2_over_h": 1.78, "per_area_of_the_cross_section_per_fOhm_m2": 0.149, "the_bulk's_per_fOhm_m2": 0.354, "over_the_bulk's": 0.42, "quanta_with_the_chemical_potential_shifted_by_eV": {"-0.2": 2.94, "-0.1": 3.06, "+0.1": 3.31, "+0.2": 3.11}, "conductivity_over_the_bulk's_if_all_states_had_one_lifetime": 0.16}}, "density_of_states_at_the_chemical_potential_per_eV_and_atom_of_the_conductor": 0.493, "the_bulk's_density_of_states": 0.365, "work_function_eV": 4.18, "excess_energy_eV_per_atom": 0.694, "excess_energy_per_nominal_surface_J_m2": 2.02, "moments_in_the_atoms'_spheres_muB": "none"}, "PBEsol+SOC": {"lengths_scaled_by": 0.9958, "ballistic_conductance_along": {"[2-1-10]": {"in_quanta_of_2e2_over_h": 2.0, "per_area_of_the_cross_section_per_fOhm_m2": 0.171, "the_bulk's_per_fOhm_m2": 0.36, "over_the_bulk's": 0.473, "quanta_with_the_chemical_potential_shifted_by_eV": {"-0.2": 2.56, "-0.1": 2.84, "+0.1": 3.3, "+0.2": 3.3}, "conductivity_over_the_bulk's_if_all_states_had_one_lifetime": 0.211}}, "density_of_states_at_the_chemical_potential_per_eV_and_atom_of_the_conductor": 0.492, "the_bulk's_density_of_states": 0.354}}, "agreement_on_the_conductance_per_area": {"[2-1-10]": {"range_across_methods_as_percent_of_their_mean": 14, "it_is": "below the bulk's in every method"}}, "inside_the_wire": {"about": "In r²SCAN. The shares of the conductance along [2-1-10] weigh each state by its projections on the atoms' spheres, which favour d orbitals.", "a_bond_joins_atoms_of_the_ideal_cut_within_A": 3.14, "percent_of_the_bulk's_bonds_lost": 23, "mean_change_in_a_bond's_length_percent": -1.4, "widest_distance_across_between_nuclei_A": 10.4, "percent_of_atoms_that_lost_a_bond": 73, "percent_of_the_conductance_on_those": 85}, "structure_in_r²SCAN": {"repeat_A": [[4.8062, 0.0, 0.0]], "currents'_directions": {"[2-1-10]": [1.0, 0.0, 0.0]}, "atoms_A": [["Nb", 1.185, 6.065, 8.334], ["Nb", 3.622, 6.065, 10.459], ["Si", 3.636, 4.629, 8.238], ["Si", 1.171, 4.629, 10.555], ["Si", 1.108, 3.464, 8.317], ["Si", 3.698, 3.464, 10.476], ["Si", 3.519, 7.464, 8.33], ["Si", 1.287, 7.464, 10.462], ["Si", 0.108, 5.503, 12.714], ["Si", -0.108, 5.503, 6.079], ["Nb", 2.564, 4.112, 12.67], ["Nb", 2.242, 4.112, 6.122], ["Si", 2.313, 6.747, 12.668], ["Si", 2.493, 6.747, 6.124], ["Si", 1.341, 8.844, 8.308], ["Si", 3.465, 8.844, 10.485], ["Nb", 1.188, 1.927, 10.414], ["Nb", 3.618, 1.927, 8.379], ["Si", 0.07, 2.755, 12.644], ["Si", -0.07, 2.755, 6.149], ["Nb", -0.014, 8.15, 12.52], ["Nb", 0.014, 8.15, 6.273], ["Nb", 3.685, 10.009, 8.231], ["Nb", 1.121, 10.009, 10.561], ["Si", 1.225, 1.067, 7.838], ["Si", 3.581, 1.067, 10.954], ["Si", 2.405, 9.181, 12.813], ["Si", 2.402, 9.181, 5.98], ["Si", 2.166, 1.457, 13.013], ["Si", 2.64, 1.458, 5.78]], "their_moments_muB": [0.0, 0.0, 0.0, 0.0, 0.0, 0.0, 0.0, 0.0, 0.0, 0.0, 0.02, 0.02, 0.0, 0.0, 0.0, 0.0, 0.0, 0.0, 0.0, 0.0, 0.0, 0.0, 0.2, 0.2, 0.0, 0.0, 0.0, 0.0, 0.0, 0.0]}, "notes_on_the_results": {"doubts": ["An atom moved by 0.7 Å from the ideal cut, so this has partly rebuilt itself, and may no longer have the named faces or the crystal's packing.", "It has moments in r²SCAN, unlike the bulk in these runs. r²SCAN tends to overestimate a metal's moments, so they may be too large or spurious.", "The methods differ by over half on the largest moment, which is part of their spread.", "Its moments gain only 12 meV, on few k-points, and weren't checked on denser ones, which removed some such gains in other wires.", "In r²SCAN, PBEsol, RPBE and PBEsol+SOC the conductance changes by over half within 0.1 eV of the chemical potential, so a small error in the levels would move it much."]}, "run_times": ["r²SCAN relaxation of a bulk crystal, in VASP, 2 runs (9 atoms): 94 to 308 s each on 16 vCPUs (AMD EPYC).", "r²SCAN bands of a bulk crystal, in VASP (9 atoms): 323 s on 32 vCPUs (AMD EPYC).", "PBEsol relaxation of a bulk crystal, in VASP, 2 runs (9 atoms): 70 to 167 s each on 16 vCPUs (AMD EPYC).", "PBEsol bands of a bulk crystal, in VASP (9 atoms): 148 s on 32 vCPUs (AMD EPYC).", "RPBE relaxation of a bulk crystal, in VASP, 2 runs (9 atoms): 39 to 211 s each on 16 vCPUs (AMD EPYC).", "RPBE bands of a bulk crystal, in VASP (9 atoms): 191 s on 32 vCPUs (Intel Xeon).", "PBEsol bands with spin–orbit coupling of a bulk crystal, in VASP (9 atoms): 907 s on 32 vCPUs (AMD EPYC).", "PBEsol relaxation of a wire, in VASP, 2 runs (30 atoms): 1,461 to 1,647 s each on 32 vCPUs (AMD EPYC).", "r²SCAN relaxation of a wire, in VASP, 2 runs (30 atoms): 1,342 to 3,711 s each on 32 vCPUs (AMD EPYC).", "r²SCAN single point of a wire, in VASP, 5 runs (30 atoms): 1,069 to 2,077 s each on 32 vCPUs (AMD EPYC, Intel Xeon).", "r²SCAN bands of a wire, in VASP (30 atoms): 5,687 s on 32 vCPUs (AMD EPYC).", "r²SCAN single point of a bulk crystal, in VASP (9 atoms): 453 s on 16 vCPUs (AMD EPYC).", "PBEsol bands of a wire, in VASP (30 atoms): 2,682 s on 32 vCPUs (Intel Xeon).", "PBEsol single point of a wire, in VASP (30 atoms): 499 s on 32 vCPUs (AMD EPYC).", "PBEsol single point of a bulk crystal, in VASP (9 atoms): 187 s on 16 vCPUs (AMD EPYC).", "RPBE bands of a wire, in VASP (30 atoms): 2,657 s on 32 vCPUs (AMD EPYC).", "RPBE single point of a wire, in VASP (30 atoms): 636 s on 32 vCPUs (AMD EPYC).", "RPBE single point of a bulk crystal, in VASP (9 atoms): 201 s on 16 vCPUs (AMD EPYC).", "PBEsol bands with spin–orbit coupling of a wire, in VASP (30 atoms): 3,683 s on 32 vCPUs (Intel Xeon)."]}